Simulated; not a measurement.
{"film": "amorphous In–Ga–Zn oxide (In:Ga:Zn = 1:1:2)", "defect": "an oxygen vacancy", "method": "Plane-wave PAW DFT in VASP 6.6.1, with the potentials In_d, Ga_d_GW, Zn, O and H, at 450 eV, in a periodic amorphous cell of about 72 metal atoms, made self-consistent at the one k-point (¼, ¼, ¼). Each run begins with a rough one in PBEsol, which in a charged cell gives a BRMIX warning, as it starts from neutral atoms. Every run is a single point at a structure that r²SCAN relaxed in our DFT code, in a cell that a learned potential had quenched. A defect's structure is a minimum from a search about one site. It needn't be the lowest there, nor its charge the stable one. The cell has one defect for about 100 O, and a uniform background cancels any charge. Its O are matched to the perfect film's by the least movement, which also names any vacant site, and a distance from the defect is from the nearest of that site and its H. r²SCAN and LAK are meta-GGAs, and HSE06 is a screened hybrid. A quadrupole coupling, as NMR sees it, is C_Q = eQV_zz/h, where V_zz is the largest principal value in size of the electric field gradient at the nucleus, with the atoms at rest and no spin. η is that tensor's asymmetry, from 0 to 1, and near 1 the sign of C_Q means little. Q is 2.85783 for ²H, −25.58 for ¹⁷O, 772 for ¹¹⁵In, 107 for ⁷¹Ga and 122 for ⁶⁷Zn, in mb (Pyykkö, Mol. Phys. 116, 1328, 2018), the last good to 8%. The cores are frozen, so their polarisation is left out. The atoms described are any H, any hydroxyl's O, the nearest metal to any H on metal and, where electrons are trapped, the nearby metal or pair of metals whose spheres gain most s electrons in r²SCAN. Beside an H, those must also match the metals that hold the electrons in our DFT code. If that leaves no O or no metal, the most changed one is added, which is that within 4 Å whose 1s level the defect moves most, up or down. In, Ga and Zn count as bonded to O within 2.65, 2.35 and 2.5 Å, and to H within 2.45, 2.2 and 2.25, and H to O within 1.3.", "film's_making": "The film is modelled by 8 cubic, periodic and stoichiometric cells of 162 atoms, with no surface and no hydrogen of their own. A learned potential cooled each from a melt, at 30 K/ps from 1,900 to 700 K, at no pressure. Most compositions were cooled more slowly, but those like this one then tend to crystallise. r²SCAN relaxed the cells to zero pressure, though a cube keeps a shear stress of about 1 GPa, and aged them: it put a vacancy (neutral, and +2) or a proton at each O, or a hydride beside each metal atom, relaxed, undid that and relaxed again, and kept any form that was over 0.04 eV lower with no O–O or metal–metal bond. A wider search can still find lower ones. A sputtered or ALD film isn't made so, and its structure may differ.", "known_errors": "Against PySCF's r²SCAN with all electrons in 11 small molecules, the gradients at In, Ga and Zn were on average 10 to 12% too small with the usual potentials, and 2 to 4% with semicore ones, which free the next s and p shells. With either they were about 4% too small at O, and 3% too large at H. In four cells of amorphous InGaZnO₄, semicore potentials raised In's by 10%, Ga's by 9% and Zn's by 4%. No value here is corrected for that. In five defects' cells with the usual potentials, a cutoff of 600 eV or four k-points moved an element's in r²SCAN by under 1% on average. No larger cell was tried, and no second code has repeated a film.", "lab_check": "Against seven measured couplings of Zn, Ga and O in crystalline oxides and hydroxides, r²SCAN's median miss was 20%, which misses our bar of 15%, LAK's 20% and HSE06's 18%. r²SCAN's were 20 to 26% too small at three Ga, 43% at the one Zn, and up to 17% too large at three O. With semicore potentials, which we tried afterwards, its median miss was 18%. We found none at In or H, or in a film.", "series": "Quadrupole couplings: oxygen vacancies in amorphous In–Ga–Zn oxide (In:Ga:Zn = 1:1:2)", "cell": {"name": "cell 3, site 120", "atoms_with_no_defect": "In18 Ga18 Zn36 O90", "side_Å": 12.61, "film's_density_g/cm³": 5.67}, "charge": "+2", "metals_about_the_vacant_site_in_the_perfect_film": "In2Zn2", "atoms_within_4_Å_of_the_defect_or_described_below,_by_their_numbers_in_this_cell,_xyz_in_Å": "the vacant site: 0.00 0.00 0.00; Zn 44: -0.89 1.47 -0.20; O 76: -0.61 1.09 1.64; In 10: 0.52 -0.65 2.42; O 93: 2.40 0.52 -1.16; O 126: -1.63 -2.18 -0.73; O 92: 0.43 2.76 -0.73; O 73: -2.46 1.06 -1.09; O 100: -0.20 -0.94 -2.85; Ga 19: 2.14 2.11 -0.32; Zn 52: 1.27 0.34 -2.84; O 108: 2.48 -0.93 1.70; Zn 71: 2.96 -1.10 -0.18; Zn 43: -0.08 -2.72 -1.64; O 83: 2.00 2.01 1.50; In 5: -2.28 -0.72 -2.24; O 123: 1.88 -2.44 -1.24; O 124: -1.15 -2.07 2.37; Zn 38: 0.34 3.07 1.61; Ga 22: -2.80 -1.29 2.30; Ga 18: -3.86 0.92 0.12; O 150: 1.07 -3.67 1.19", "about_this_form": ["The perfect film here is a lower form of the cell, to which the search for this defect led.", "The film doesn't go back once this defect is undone, so its changes include a lasting rearrangement."], "nuclei": [{"nucleus": "¹⁷O of atom 124", "is": "the most changed O within 4 Å", "neighbours_(and_how_many_O_each_metal_has)": "Ga at 1.83 Å (4 O), Zn at 2.16 Å (5 O), Zn at 2.18 Å (5 O), In at 2.19 Å (5 O)", "from_the_defect_Å": 3.35, "in_the_perfect_film": "Ga at 1.82 Å (4 O), Zn at 1.94 Å (4 O), In at 2.19 Å (5 O)", "moved_from_there_Å": 0.34, "in_the_perfect_film_in_r²SCAN": {"C_Q_MHz": 3.47, "η": 0.61}, "C_Q_MHz": {"r²SCAN": 3.39, "LAK": 3.21, "HSE06": 3.53}, "η": {"r²SCAN": 0.65, "LAK": 0.66, "HSE06": 0.67}}, {"nucleus": "⁶⁷Zn of atom 44", "is": "the most changed metal within 4 Å", "neighbours": "O at 1.85, 1.90 and 1.92 Å; nearest metal Zn at 2.72 Å", "from_the_defect_Å": 1.73, "in_the_perfect_film": "O at 1.92, 1.93, 1.98 and 2.07 Å; nearest metal Ga at 2.91 Å", "moved_from_there_Å": 0.6, "in_the_perfect_film_in_r²SCAN": {"C_Q_MHz": 20.5, "η": 0.67}, "C_Q_MHz": {"r²SCAN": 58.0, "LAK": 58.9, "HSE06": 58.4}, "η": {"r²SCAN": 0.24, "LAK": 0.23, "HSE06": 0.27}}], "other_atoms_within_4_Å": {"columns": "the atom (and its neighbours), its distance from the defect in Å, C_Q in MHz in the perfect film in r²SCAN, the same here in r²SCAN, LAK and HSE06, and η here in r²SCAN", "rows": ["O 76 (InZn3) 2.06 -1.59 4.14 4.00 4.27 0.64", "In 10 (5 O) 2.55 -214 120 120 127 0.82", "O 93 (GaZn3) 2.72 -2.17 -2.12 -1.93 -2.28 0.90", "O 126 (InGaZn, was InGaZn2) 2.82 3.01 3.28 2.99 3.46 0.85", "O 92 (Ga2Zn2, was Ga2Zn) 2.89 4.76 3.41 3.21 3.57 0.51", "O 73 (InGaZn, was InGaZn3) 2.89 1.94 3.66 3.42 3.82 0.40", "O 100 (In2Zn2) 3.01 -2.05 -1.79 -1.67 -1.87 0.81", "Ga 19 (4 O) 3.03 -5.8 12.6 12.6 13.0 0.66", "Zn 52 (4 O) 3.13 19.6 23.0 23.3 23.4 0.76", "O 108 (InGaZn) 3.15 6.24 7.04 6.72 7.21 0.29", "Zn 71 (4 O) 3.16 19.8 -15.0 -15.3 -15.7 0.83", "Zn 43 (4 O) 3.18 25.2 -28.5 -28.8 -29.9 0.82", "O 83 (Ga2Zn) 3.21 3.65 4.77 4.55 4.92 0.46", "In 5 (5 O, was 6 O) 3.28 -241 191 190 201 0.51", "O 123 (GaZn3) 3.32 2.71 3.13 2.92 3.26 0.76", "Zn 38 (5 O) 3.48 -17.3 35.6 36.4 36.0 0.33", "Ga 22 (4 O) 3.84 15.9 -23.3 -23.5 -24.3 0.65", "Ga 18 (4 O) 3.97 -14.7 10.2 10.2 10.7 0.91", "O 150 (Ga2Zn) 4.00 5.83 5.55 5.23 5.74 0.25"]}, "run_times": ["r²SCAN ground state, with core levels and field gradients, in VASP, 2 runs (161 to 162 atoms): 715 to 859 s each on 16 vCPUs (AMD EPYC, Intel Xeon).", "LAK ground state, with core levels and field gradients, in VASP (161 atoms): 772 s on 16 vCPUs (Intel Xeon).", "HSE06 ground state, with core levels and field gradients, in VASP (161 atoms): 2,981 s on 16 vCPUs (Intel Xeon)."]}